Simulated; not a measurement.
{"formula": "Ba2Pd4Sn3", "space_group": "Cmce", "property": "orbital make-up of the electronic states", "method": {"name": "r²SCAN, with Löwdin's projections of the states", "program": "our DFT code", "known_error": "In our tests on 61 crystals, our DFT code and VASP agreed within 0.05 eV on a centre and 1 point on a share nine times in ten, but another choice of orbitals often changes a share by 10 to 60% of itself, and typically moves a centre by 0.1 eV, or by 0.3 for an early metal's d and 0.7 for a metal's p."}, "notes": ["Our DFT code projects the states on free atoms' orbitals, made orthogonal by Löwdin's method, and our own script averages over energy, so counts and shares are approximate.", "A shell's centre is the mean energy of the middle 80% of its filled states, over all its element's atoms, and its marks are the means around their 10% and 90% points. Its count includes its share of the bonds, so a formally empty shell has one too.", "Energies are from the Fermi level, and states are counted down to −12 eV, or −17 for Ba 5p, Sn 5s and Sn 5p. A shell may have gaps between its marks, so its centre is a mean and needn't be a level. Weight in a distant band can pull a mark far out, and the centre too.", "Densities of states are of both spins, and are converged to about 5%, except beside narrow peaks and in dips. Those at the Fermi level are averaged over about 0.1 eV, so beside a steep edge they take in its tail.", "The rest of the states lies in shells that aren't named, such as most elements' outer s, or in no orbital, as between the atoms. Most metals' empty p shells aren't projected on, so their neighbours' counts and shares take in part of that weight.", "The empty d shell of Ba is projected on for the shares, and not for the counts.", "The d shell of Ba is wide enough to take in part of the neighbours' states, so its weight at the Fermi level can be too high.", "These states are calculated without spin–orbit coupling, which would split Ba 5p and Sn 5p."], "values": {"filled_shells": {"Ba 5p": {"electrons_per_atom": 5.9, "centre_eV": -13.55, "lower_mark_eV": -14.0, "upper_mark_eV": -12.3}, "Pd 4d": {"electrons_per_atom": 9.4, "centre_eV": -2.96, "lower_mark_eV": -4.1, "upper_mark_eV": -1.9}, "Sn 5s": {"electrons_per_atom": 1.5, "centre_eV": -7.32, "lower_mark_eV": -8.9, "upper_mark_eV": -2.1}, "Sn 5p": {"electrons_per_atom": 2.9, "centre_eV": -2.63, "lower_mark_eV": -5.5, "upper_mark_eV": -0.4}}, "states_at_the_fermi_level_per_eV_per_atom": 0.55, "mean_states_per_eV_per_atom_in_ranges_from_the_fermi_level": {"−1.5 to 0 eV": 0.51, "−0.3 to 0 eV": 0.53, "0 to 0.3 eV": 0.48, "0 to 1.5 eV": 0.39}, "shares_at_the_fermi_level_percent": {"Sn 5p": 42, "Pd 4d": 24, "Ba 5d": 20, "Sn 5s": 4, "the rest": 10}, "states_at_the_fermi_level_per_eV_per_atom_of_its_element": {"Ba 5d": 0.5, "Pd 4d": 0.29, "Sn 5s": 0.069, "Sn 5p": 0.7}}, "structure": {"cell": {"a": 6.581, "b": 16.892, "c": 7.559}, "sites": [["Ba", "8f", 0, 0.1012, 0.42], ["Pd", "8e", 0.25, 0.4268, 0.25], ["Pd", "8f", 0, 0.1729, 0.0067], ["Sn", "4a", 0, 0, 0], ["Sn", "8e", 0.25, 0.264, 0.25]], "relaxed_in": "r²SCAN", "starting_structure": "a calculated one from the Alexandria database"}, "ground_state": {"method": "r²SCAN", "program": "our DFT code", "energy_above_hull_meV_per_atom": 87, "magnetic_order": "none"}, "notes_on_the_results": {"notes": ["Within 1.5 eV of the Fermi level the density of states, per eV and atom and averaged over about 0.1 eV, is highest (0.59) at −0.35 eV. Within 1.5 eV of the Fermi level it is lowest (0.31) at +1.25 eV."]}, "run_times": {"this_property": ["Our DFT code, r²SCAN single point with density of states, 2 runs (18 atoms, 180 k-points, 1,089-point k-mesh for the density of states): 2.3 to 2.5 min each on 16 vCPUs (Intel Xeon).", "Of these, the runs added for the analysis of the shells (methods run: r²SCAN) used 37 vCPU-minutes.", "Of these, the runs added for the analysis of the Fermi level (methods run: r²SCAN) used 40 vCPU-minutes.", "A calculation may also rest on runs that weren't added for it."]}}